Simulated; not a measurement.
{"formula": "TiMo8", "space_group": "I4/mmm", "property": "electric field gradients and quadrupole couplings", "method": {"name": "r²SCAN", "program": "dft", "known_error": "In our tests on 74 crystals, 83 quadrupole couplings of various elements lay typically 10% from the measured ones, and within 25% four times in five, though small ones can be far off."}, "notes": ["The gradients are for atoms at rest. Vzz is the tensor's principal value of largest size. A coupling is the size of eQVzz/h, for the isotope's tabulated quadrupole moment Q (Stone, IAEA, INDC(NDS)-0833, 2021). A site's number counts its element's sites in the structure's order."], "caution": "Some of these results are doubtful; see the notes after them.", "structure": {"cell": {"a": 9.452, "c": 3.15}, "sites": [["Ti", "2a", 0, 0, 0], ["Mo", "8h", 0.3313, 0.3313, 0], ["Mo", "8i", 0.3326, 0, 0]], "relaxed_in": "r²SCAN", "starting_structure": "a calculated one from the Open Quantum Materials Database"}, "values": {"sites": {"Ti": {"Vzz_1e21_V_per_m2": -0.57, "asymmetry": 0.0, "Vzz_axis": "along c", "isotope": "49Ti", "quadrupole_coupling_size_MHz": 3.38, "highest_NQR_line_MHz": 0.725}, "Mo1": {"Vzz_1e21_V_per_m2": 0.87, "asymmetry": 0.26, "isotope": "95Mo", "quadrupole_coupling_size_MHz": 0.464, "highest_NQR_line_MHz": 0.137}, "Mo2": {"Vzz_1e21_V_per_m2": -0.5, "asymmetry": 0.95, "isotope": "95Mo", "quadrupole_coupling_size_MHz": 0.266, "highest_NQR_line_MHz": 0.071}}}, "ground_state": {"method": "r²SCAN", "program": "dft", "energy_above_hull_meV_per_atom": 0, "magnetic_order": "none"}, "notes_on_the_results": {"notes": ["At Mo1 and Mo2, a coarser mesh of k-points may change the gradient by up to a quarter, or by 0.04 × 10²¹ V/m² where it is small.", "Where the asymmetry is near 1, Vzz's sign and axis say little."]}, "run_times": {"this_property": ["r²SCAN single point with electric field gradients (9 atoms, 2,592 k-points): 13 s on 16 vCPUs (AMD EPYC).", "r²SCAN single point with electric field gradients (9 atoms, 1,280 k-points): 24 s on 4 vCPUs (AMD EPYC).", "Together these used 5.1 vCPU-minutes."]}}